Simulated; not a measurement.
{"material": "amorphous SiO₂/largely crystalline HfO₂ with an oxide layer of 75% Ag and 25% Ti", "family": "dipole layers between amorphous silica and largely crystalline hafnia", "design": {"dopant": "Ag", "codopant": "Ti", "share": 25}, "added_cations_1e14_per_cm2": {"Ag": 5.44, "Ti": 1.81}, "method": "Learned potentials made this structure. NEP89 quenched the two films, and PET-MAD relaxed them, and then, with every mass set to 25 u, melted the middle of the stack at 5000 K, held it at 3200 K for 4.5 ps, cooled it to 1400 K in 9 ps and then to 100 K, and relaxed it. r²SCAN at 500 eV (PAW, Γ point, dipole correction) then relaxed it for up to 12 steps, towards 0.12 eV/Å. Atoms tagged 0 stayed where the potentials put them, and those tagged 2 moved as one body. The undoped stacks' and crystalline oxides' values were calculated beforehand in the DFT code, with the same PAW files. A threshold shift is the vacuum step of a blank, which is the same stack with a layer of HfO₂, less this stack's.", "check_against_measurements": "This method missed its check: for six elements, differences between mean shifts were 0.32 V off, where 0.25 was allowed and predicting no change gives 0.44. That supports a large change's direction, and not its size. The other quantities are unchecked. No measured shift was compared for Ag. Measured with Ti alone, in other stacks: about +0.25 V for 1 nm of its oxide (Maeng et al., Applied Physics Letters 96, 082905, 2010).", "limits": "There is no silicon channel, gate metal or fixed charge, and the layer was put at the interface by hand. The potentials have no explicit long-range electrostatics. PET-MAD's energies favour large dipoles more than r²SCAN's do, so it probably exaggerates differences between layers. The slab's free faces can set its gap. The melt's height is fixed by an assumed volume for each oxide, which the added thickness mostly repeats.", "note": "This is one small glass. Its step scatters from glass to glass by 0.6 to 1.2 V, depending on the layer, so only the mean of many is a prediction. A state's shares are as the DFT code divides it among the atoms, and another division would give other shares.", "zero_of_the_shifts": "The blank only adds HfO₂ to HfO₂, which should shift nothing, yet its vacuum step lies 0.26 ± 0.05 V from that of the stack with no layer, for an unknown cause. So the zero of these shifts is unsure by about that much, and those from the blank were mostly more negative than the measured ones.", "threshold_shift_of_all_cells_V": {"mean": -0.882, "standard_error": 0.079, "cells": 122, "mean_from_the_stack_with_no_layer": -0.603}, "r2SCAN": {"vacuum_step_hafnia_less_silica_eV": -1.772, "slab_gap_eV": 2.347, "highest_filled_state_shares": {"Si": 0.01, "O": 0.41, "Hf": 0.01, "Ag": 0.56, "Ti": 0.0}, "lowest_empty_state_shares": {"Si": 0.01, "O": 0.39, "Hf": 0.08, "Ag": 0.5, "Ti": 0.02}, "threshold_shift_V": 0.38, "largest_force_left_eV_per_angstrom": 0.158, "dopants": {"Ag": {"effective_coordination_number": 2.91, "oxygen_bond_angstrom": 2.269, "share_of_its_oxygens_on_Si": 0.2, "share_of_its_oxygens_on_Hf": 0.8}, "Ti": {"effective_coordination_number": 4.48, "oxygen_bond_angstrom": 1.878, "share_of_its_oxygens_on_Si": 0.1, "share_of_its_oxygens_on_Hf": 0.9}}, "Si_O_Si_bridges": 46, "oxygens_on_one_Si": 4, "O_O_bonds": 0}, "structure_from_the_learned_potentials": {"cell_angstrom": [10.5, 10.5, 29.0], "elements": "Si O O O O O O O O O Si Si O Si O O O O O Si O O Si Si Si O O Si O O O O O Si Si Si Si O O O Si O Si O O Si O Si O O O O O O O Si Si O O Si O Si Si O O Si O O O O O Si Hf Hf O Hf Hf O O O Hf O Hf O O O O O O O O O O O Hf Hf O O O O O O O O O O O Hf O O O Hf O Hf Hf O Hf O O Hf O Hf Hf O O Hf O O Hf O O Hf Hf O Hf O O O Hf O Hf O O Hf O Ag O Ti Ag Ag O Ag O Ag O O Ag Ti O", "tags": "010010000000111110100001100110100011110101010110101010110010011000011110111212122212222222211122112221121221121212111212122211122111212111121221111111111111111", "positions_angstrom": [[1.001, 0.464, 6.431], [0.877, 9.367, 10.18], [0.733, 9.462, 5.805], [10.414, 1.648, 6.09], [4.475, 0.636, 12.886], [9.079, 9.995, 8.769], [3.467, 5.588, 7.644], [7.79, 6.24, 5.443], [2.524, 7.428, 5.818], [0.857, 7.606, 7.756], [3.625, 1.691, 6.895], [9.263, 5.832, 6.026], [7.833, 1.337, 12.842], [4.256, 9.796, 11.98], [5.288, 2.67, 14.465], [7.786, 4.008, 12.443], [6.866, 6.486, 11.856], [1.061, 4.887, 7.993], [0.61, 0.189, 12.412], [0.24, 6.236, 8.386], [2.949, 3.075, 7.382], [9.174, 3.035, 8.123], [0.988, 7.881, 6.154], [7.947, 5.351, 11.481], [3.417, 2.91, 10.81], [4.939, 6.402, 5.495], [7.831, 2.153, 6.065], [0.577, 1.582, 11.539], [0.28, 6.434, 9.972], [4.55, 7.909, 7.575], [4.668, 2.125, 10.098], [6.599, 3.22, 8.123], [0.977, 0.293, 8.037], [2.572, 4.368, 8.256], [8.377, 2.529, 11.948], [0.056, 10.42, 9.273], [0.358, 6.399, 11.601], [7.414, 8.944, 10.617], [10.41, 6.859, 5.434], [2.762, 9.222, 12.15], [3.802, 6.824, 6.61], [7.913, 2.376, 10.39], [9.294, 2.764, 6.499], [7.953, 4.834, 9.922], [5.089, 1.95, 6.227], [6.305, 7.868, 11.201], [2.947, 4.097, 9.811], [7.906, 3.385, 9.1], [4.012, 3.269, 12.272], [3.947, 0.714, 8.128], [5.327, 8.601, 12.274], [9.305, 6.053, 7.65], [10.359, 1.255, 10.137], [6.349, 5.993, 7.605], [1.385, 5.386, 12.227], [4.133, 2.158, 13.465], [7.565, 9.588, 9.099], [6.233, 4.165, 5.668], [0.487, 7.923, 12.246], [6.339, 5.727, 5.998], [6.504, 0.295, 8.873], [4.973, 0.7, 9.363], [1.198, 9.288, 11.776], [2.498, 0.951, 5.983], [7.126, 8.416, 8.08], [6.422, 2.822, 6.536], [9.533, 4.225, 5.774], [9.314, 6.016, 12.006], [5.55, 7.283, 9.878], [2.089, 2.027, 11.182], [4.495, 10.083, 10.407], [5.906, 7.376, 8.31], [0.321, 9.309, 16.421], [9.056, 2.718, 19.453], [0.292, 1.926, 19.726], [8.828, 7.07, 23.138], [5.794, 7.895, 19.375], [1.824, 8.324, 21.553], [5.646, 6.198, 18.03], [1.827, 0.349, 21.748], [3.576, 9.736, 22.037], [5.326, 8.324, 21.555], [7.461, 5.222, 18.115], [0.08, 5.92, 23.561], [3.576, 3.113, 23.508], [8.827, 5.597, 21.752], [0.077, 8.36, 23.51], [5.325, 3.073, 21.552], [7.072, 3.112, 23.508], [7.076, 8.362, 23.513], [3.578, 0.673, 23.562], [10.021, 2.642, 12.185], [1.605, 9.256, 17.981], [7.645, 6.996, 19.387], [3.577, 4.485, 22.037], [0.077, 9.734, 22.04], [1.446, 1.176, 17.162], [3.302, 1.714, 19.5], [0.077, 3.111, 23.506], [7.076, 0.672, 23.566], [1.827, 3.074, 21.552], [5.753, 8.996, 17.762], [9.801, 0.174, 15.333], [3.577, 5.922, 23.564], [3.771, 4.4, 19.946], [8.826, 8.324, 21.555], [5.328, 0.348, 21.748], [8.072, 0.068, 14.376], [7.033, 3.9, 19.732], [5.326, 5.599, 21.749], [2.073, 9.618, 15.352], [7.076, 9.735, 22.042], [0.251, 7.426, 16.016], [1.828, 7.069, 23.135], [4.921, 2.698, 19.501], [7.108, 3.767, 16.705], [5.752, 2.31, 16.365], [8.826, 0.348, 21.753], [4.148, 0.957, 16.34], [5.327, 1.82, 23.136], [9.013, 9.169, 17.805], [8.826, 1.82, 23.137], [5.326, 7.07, 23.138], [7.075, 5.923, 23.562], [3.123, 9.634, 19.946], [1.713, 0.608, 19.211], [5.98, 1.462, 18.345], [0.077, 0.672, 23.562], [1.828, 1.821, 23.135], [7.828, 8.789, 14.01], [0.129, 9.547, 19.996], [1.943, 7.98, 19.465], [7.075, 4.486, 22.037], [9.478, 4.479, 18.646], [0.078, 4.485, 22.036], [0.497, 4.301, 16.14], [7.198, 9.533, 19.863], [2.012, 6.25, 17.987], [7.275, 10.417, 17.93], [1.829, 5.599, 21.745], [0.006, 5.872, 17.306], [3.573, 8.363, 23.507], [8.826, 3.074, 21.553], [3.804, 5.484, 18.354], [10.423, 7.106, 19.146], [3.975, 8.995, 16.528], [3.839, 7.155, 19.552], [2.531, 0.836, 15.697], [2.472, 3.575, 16.574], [0.864, 4.807, 14.133], [8.597, 6.085, 16.74], [9.18, 7.11, 14.291], [6.948, 0.638, 15.969], [8.238, 4.41, 14.818], [4.466, 3.608, 17.558], [8.603, 1.422, 18.104], [9.917, 2.33, 16.249], [9.117, 8.333, 19.49], [2.699, 2.058, 14.273]]}, "structure_after_r2SCAN": {"cell_angstrom": [10.5, 10.5, 29.0], "elements": "Si O O O O O O O O O Si Si O Si O O O O O Si O O Si Si Si O O Si O O O O O Si Si Si Si O O O Si O Si O O Si O Si O O O O O O O Si Si O O Si O Si Si O O Si O O O O O Si Hf Hf O Hf Hf O O O Hf O Hf O O O O O O O O O O O Hf Hf O O O O O O O O O O O Hf O O O Hf O Hf Hf O Hf O O Hf O Hf Hf O O Hf O O Hf O O Hf Hf O Hf O O O Hf O Hf O O Hf O Ag O Ti Ag Ag O Ag O Ag O O Ag Ti O", "tags": "010010000000111110100001100110100011110101010110101010110010011000011110111212122212222222211122112221121221121212111212122211122111212111121221111111111111111", "positions_angstrom": [[1.001, 0.464, 6.431], [0.878, 9.344, 10.164], [0.733, 9.462, 5.805], [10.414, 1.648, 6.09], [4.594, 0.579, 12.752], [9.079, 9.995, 8.769], [3.467, 5.588, 7.644], [7.79, 6.24, 5.443], [2.524, 7.428, 5.818], [0.857, 7.606, 7.756], [3.625, 1.691, 6.895], [9.263, 5.832, 6.026], [7.956, 1.213, 12.778], [4.294, 9.726, 11.903], [5.571, 2.519, 14.322], [7.78, 3.913, 12.408], [6.936, 6.445, 11.848], [1.061, 4.887, 7.993], [0.543, 0.124, 12.398], [0.24, 6.236, 8.386], [2.949, 3.075, 7.382], [9.174, 3.035, 8.123], [0.988, 7.881, 6.154], [7.996, 5.286, 11.499], [3.432, 2.88, 10.816], [4.939, 6.402, 5.495], [7.831, 2.153, 6.065], [0.596, 1.546, 11.531], [0.243, 6.442, 9.968], [4.55, 7.909, 7.575], [4.669, 2.068, 10.119], [6.599, 3.22, 8.123], [0.977, 0.293, 8.037], [2.572, 4.368, 8.256], [8.395, 2.465, 11.902], [0.058, 10.399, 9.262], [0.376, 6.338, 11.596], [7.431, 8.931, 10.612], [10.41, 6.859, 5.434], [2.771, 9.242, 12.095], [3.802, 6.824, 6.61], [7.929, 2.325, 10.35], [9.294, 2.764, 6.499], [7.97, 4.812, 9.925], [5.089, 1.95, 6.227], [6.36, 7.815, 11.194], [2.948, 4.05, 9.806], [7.906, 3.385, 9.1], [4.076, 3.243, 12.263], [3.947, 0.714, 8.128], [5.337, 8.526, 12.246], [9.305, 6.053, 7.65], [10.392, 1.24, 10.126], [6.349, 5.993, 7.605], [1.485, 5.337, 12.098], [4.341, 2.083, 13.382], [7.565, 9.588, 9.099], [6.233, 4.165, 5.668], [0.535, 7.858, 12.237], [6.339, 5.727, 5.998], [6.504, 0.295, 8.873], [4.973, 0.665, 9.352], [1.204, 9.228, 11.749], [2.498, 0.951, 5.983], [7.126, 8.416, 8.08], [6.422, 2.822, 6.536], [9.533, 4.225, 5.774], [9.389, 5.851, 12.043], [5.587, 7.242, 9.88], [2.119, 1.981, 11.239], [4.506, 9.986, 10.329], [5.906, 7.376, 8.31], [0.843, 8.848, 16.178], [9.662, 2.29, 19.205], [0.884, 1.505, 19.525], [9.439, 6.624, 22.883], [6.382, 7.467, 19.116], [2.436, 7.878, 21.299], [6.236, 5.748, 17.803], [2.439, -0.096, 21.494], [4.188, 9.29, 21.783], [5.938, 7.878, 21.301], [8.028, 4.758, 17.886], [0.691, 5.474, 23.307], [4.188, 2.667, 23.254], [9.438, 5.152, 21.497], [0.688, 7.914, 23.256], [5.937, 2.628, 21.298], [7.684, 2.666, 23.253], [7.688, 7.917, 23.258], [4.19, 0.227, 23.307], [10.046, 2.616, 12.169], [2.196, 8.823, 17.702], [8.23, 6.559, 19.145], [4.188, 4.039, 21.782], [0.688, 9.289, 21.785], [2.027, 0.821, 17.019], [3.922, 1.252, 19.3], [0.689, 2.666, 23.252], [7.687, 0.227, 23.312], [2.439, 2.629, 21.298], [6.371, 8.544, 17.491], [10.258, -0.26, 15.18], [4.189, 5.476, 23.31], [4.37, 3.97, 19.701], [9.437, 7.878, 21.301], [5.94, -0.097, 21.493], [8.622, -0.195, 14.059], [7.637, 3.443, 19.488], [5.937, 5.153, 21.494], [2.481, 9.326, 15.057], [7.688, 9.289, 21.787], [0.823, 6.981, 15.798], [2.44, 6.624, 22.881], [5.514, 2.264, 19.244], [7.656, 3.346, 16.462], [6.274, 1.907, 16.082], [9.437, -0.098, 21.498], [4.691, 0.522, 16.036], [5.939, 1.374, 22.881], [9.576, 8.715, 17.569], [9.438, 1.375, 22.882], [5.938, 6.624, 22.883], [7.687, 5.478, 23.307], [3.726, 9.186, 19.678], [2.304, 0.189, 18.998], [6.543, 1.021, 18.066], [0.689, 0.227, 23.308], [2.439, 1.376, 22.881], [8.11, 8.574, 13.654], [0.752, 9.105, 19.74], [2.526, 7.552, 19.213], [7.687, 4.04, 21.782], [10.057, 4.051, 18.376], [0.689, 4.04, 21.782], [1.067, 3.858, 15.957], [7.792, 9.104, 19.604], [2.594, 5.853, 17.759], [7.844, 10.006, 17.643], [2.441, 5.154, 21.491], [0.629, 5.447, 17.081], [4.184, 7.918, 23.253], [9.437, 2.628, 21.299], [4.385, 5.058, 18.116], [11.004, 6.663, 18.931], [4.412, 8.651, 16.532], [4.43, 6.718, 19.312], [3.011, 0.483, 15.513], [3.049, 3.194, 16.417], [1.223, 4.532, 13.954], [9.165, 5.705, 16.534], [8.67, 7.076, 14.965], [7.517, 0.279, 15.69], [8.88, 4.054, 14.604], [5.046, 3.172, 17.339], [9.19, 0.975, 17.898], [10.478, 1.894, 15.936], [9.688, 7.892, 19.248], [2.97, 1.91, 14.279]]}, "run_times": ["melt and quench of 2 cells with the learned potential PET-MAD, 64 runs (159 atoms): 2,038 to 5,096 s each on 4 vCPUs (AMD EPYC, Intel Xeon).", "r²SCAN relaxation, 122 runs (159 atoms): 91 to 1,051 s each on 16 vCPUs (AMD EPYC, Intel Xeon).", "HSE06 single point, 4 runs (159 atoms): 439 to 852 s each on 16 vCPUs (AMD EPYC, Intel Xeon)."]}